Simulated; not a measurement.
{"formula": "ZnGeF4", "space_group": "P-1", "property": "spin–orbit splittings at the band edges", "method": {"name": "r²SCAN with spin–orbit coupling", "program": "dft", "known_error": "In our tests on 11 semiconductors with no atom heavier than tellurium, r²SCAN's split-off energies were typically 5% under the measured ones (in Carrier and Wei, arXiv:cond-mat/0403409), while its gaps are usually too narrow, and its spin splittings have had only one test against measurement (Sakano et al., arXiv:1205.3005)."}, "notes": ["The bands, and so the gap, were made self-consistent with spin–orbit coupling, with no atom moved.", "The crystal has an inversion, which with time reversal keeps every level twofold, so no band's spins are split.", "Coordinates of k are in the reciprocal axes of the conventional cell.", "The remaining notes are on the crystal's structure and ground state.", "The gap of a halide in r²SCAN+rVV10 is typically 25 to 35% too narrow, by our tests."], "values": {"r²SCAN_gap_without_the_coupling_eV": 4.42, "r²SCAN_gap_with_the_coupling_eV": 4.41, "valence_top_at": "zone-boundary point k = (0, 0, 0.5)", "conduction_bottom_at": "zone-boundary point k = (0, 0, 0.5)", "valence_spin_splitting_meV": 0, "valence_spin_splitting_coefficient_α_eV_Å": 0, "conduction_spin_splitting_meV": 0, "conduction_spin_splitting_coefficient_α_eV_Å": 0}, "structure": {"cell": {"a": 4.993, "b": 5.14, "c": 7.16, "alpha": 68.87, "beta": 66.49, "gamma": 85.5}, "sites": [["Zn", "1a", 0, 0, 0], ["Zn", "1e", 0.5, 0.5, 0], ["Ge", "2i", 0.2126, 0.7075, 0.5902], ["F", "2i", -0.0219, 1.0226, 0.287], ["F", "2i", 0.1668, 0.4464, 0.3099], ["F", "2i", 0.2179, 0.4126, 0.8584], ["F", "2i", 0.3863, 0.8674, 0.9058]], "relaxed_in": "r²SCAN+rVV10", "starting_structure": "a calculated one from the Alexandria database"}, "ground_state": {"method": "r²SCAN+rVV10", "program": "dft", "energy_above_hull_meV_per_atom": 76, "magnetic_order": "none"}, "notes_on_the_results": {"notes": ["Without the coupling, neither edge is a threefold level that lies clear of the other bands, so no split-off energy is given."]}, "run_times": {"this_property": ["r²SCAN single point (12 atoms, 72 k-points): 10 s on 4 vCPUs (AMD EPYC).", "r²SCAN single point (12 atoms, 300 k-points): 14 s on 16 vCPUs (AMD EPYC).", "r²SCAN single point with band energies (12 atoms, 72 k-points, bands at 214 k-points): 17 s on 16 vCPUs (AMD EPYC).", "r²SCAN single point with band energies, 2 runs (12 atoms, 72 k-points): 12 s (bands at 24 k-points) and 14 s (bands at 45 k-points) on 4 vCPUs (AMD EPYC).", "r²SCAN+SOC single point with band energies (12 atoms, 72 k-points, with a search for the band edges over many further k-points): 16 s on 16 vCPUs (AMD EPYC).", "Together these used 15 vCPU-minutes."]}}